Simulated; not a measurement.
{"formula": "Na2Ca2(CO3)3", "space_group": "Amm2", "property": "infrared spectrum", "method": {"name": "r²SCAN, from the harmonic vibrations at Γ and the Born charges", "program": "dft", "known_error": "In our tests of r²SCAN on 200 measured infrared and Raman lines of 41 crystals, half of the frequencies were within 1.6% and nine in ten within 7%, soft ones worst, but no intensity was compared with a measurement."}, "notes": ["By symmetry, the optical modes are 7A2, seen in Raman spectra alone; and 14A1 + 10B1 + 14B2, seen in both Raman and infrared spectra.", "Only a few kinds of bond are examined in naming a mode's motion, so it may also stretch others.", "The lines are at their harmonic, transverse frequencies. Stability away from Γ wasn't calculated. Intensities are areas, averaged over directions and for a mole of the formula as it's written. A relative one has the largest as 100, and is null where symmetry forbids the line. Brackets give the direction of the field that is absorbed. Only the main shares of the kinetic energy are given.", "The remaining notes are on the crystal's structure and ground state.", "The gap in r²SCAN is typically 20 to 30% too narrow, by our tests."], "caution": "Some of these results are doubtful; see the notes after them.", "structure": {"cell": {"a": 4.945, "b": 11.005, "c": 7.072}, "sites": [["Na", "2a", 0, 0, 0], ["Na", "2b", 0.5, 0, 0.3114], ["Ca", "4d", 0, 0.2162, 0.3846], ["C", "2a", 0, 0, 0.6123], ["C", "4e", 0.5, 0.2051, 0.0576], ["O", "2a", 0, 0, 0.4273], ["O", "4d", 0, 0.1018, 0.6992], ["O", "4e", 0.5, 0.1957, 0.4636], ["O", "8f", 0.2735, 0.1547, 0.1023]], "relaxed_in": "r²SCAN", "starting_structure": "a measured one from the Crystallography Open Database"}, "values": {"infrared_active_lines": 38, "strongest_line_cm-1": 1493, "its_intensity_km_per_mol": 2893, "total_intensity_km_per_mol": 10022, "highest_polar_longitudinal_frequency_cm-1": 1598, "lines": [{"frequency_cm-1": 111, "symmetry": "A2", "relative_intensity": null, "raman_active": true, "kinetic_energy": "O 78%, Ca 16%"}, {"frequency_cm-1": 136, "symmetry": "B2 (∥ b)", "relative_intensity": 0, "raman_active": true, "kinetic_energy": "O 89%", "motion": "turns CO₃ groups"}, {"frequency_cm-1": 137, "symmetry": "B1 (∥ a)", "relative_intensity": 4, "raman_active": true, "kinetic_energy": "O 50%, Na 38%"}, {"frequency_cm-1": 144, "symmetry": "A1 (∥ c)", "relative_intensity": 0, "raman_active": true, "kinetic_energy": "Na 50%, O 29%, Ca 15%"}, {"frequency_cm-1": 159, "symmetry": "B1 (∥ a)", "relative_intensity": 0, "raman_active": true, "kinetic_energy": "O 65%, Na 16%"}, {"frequency_cm-1": 160, "symmetry": "A1 (∥ c)", "relative_intensity": 0, "raman_active": true, "kinetic_energy": "O 51%, Na 24%, Ca 16%"}, {"frequency_cm-1": 168, "symmetry": "A2", "relative_intensity": null, "raman_active": true, "kinetic_energy": "O 70%, Ca 30%", "motion": "turns CO₃ groups"}, {"frequency_cm-1": 170, "symmetry": "B1 (∥ a)", "relative_intensity": 0, "raman_active": true, "kinetic_energy": "O 46%, Na 42%"}, {"frequency_cm-1": 174, "symmetry": "A2", "relative_intensity": null, "raman_active": true, "kinetic_energy": "O 67%, Ca 33%", "motion": "turns CO₃ groups"}, {"frequency_cm-1": 181, "symmetry": "B1 (∥ a)", "relative_intensity": 0, "raman_active": true, "kinetic_energy": "O 51%, Na 47%"}, {"frequency_cm-1": 186, "symmetry": "B2 (∥ b)", "relative_intensity": 0, "raman_active": true, "kinetic_energy": "O 40%, Na 33%, Ca 16%"}, {"frequency_cm-1": 186, "symmetry": "A1 (∥ c)", "relative_intensity": 0, "raman_active": true, "kinetic_energy": "Na 46%, O 41%"}, {"frequency_cm-1": 199, "symmetry": "B2 (∥ b)", "relative_intensity": 6, "raman_active": true, "kinetic_energy": "Na 46%, O 33%"}, {"frequency_cm-1": 203, "symmetry": "A2", "relative_intensity": null, "raman_active": true, "kinetic_energy": "O 71%, Ca 21%"}, {"frequency_cm-1": 204, "symmetry": "A1 (∥ c)", "relative_intensity": 0, "raman_active": true, "kinetic_energy": "Ca 35%, Na 31%, O 26%"}, {"frequency_cm-1": 207, "symmetry": "A1 (∥ c)", "relative_intensity": 21, "raman_active": true, "kinetic_energy": "Ca 49%, O 32%"}, {"frequency_cm-1": 209, "symmetry": "B1 (∥ a)", "relative_intensity": 2, "raman_active": true, "kinetic_energy": "O 67%, Ca 19%", "motion": "turns CO₃ groups"}, {"frequency_cm-1": 219, "symmetry": "B2 (∥ b)", "relative_intensity": 0, "raman_active": true, "kinetic_energy": "O 74%", "motion": "turns CO₃ groups"}, {"frequency_cm-1": 230, "symmetry": "B1 (∥ a)", "relative_intensity": 15, "raman_active": true, "kinetic_energy": "O 61%, Ca 24%"}, {"frequency_cm-1": 250, "symmetry": "B2 (∥ b)", "relative_intensity": 0, "raman_active": true, "kinetic_energy": "O 45%, Ca 38%"}, {"frequency_cm-1": 251, "symmetry": "A1 (∥ c)", "relative_intensity": 3, "raman_active": true, "kinetic_energy": "Ca 55%, O 26%, Na 16%"}, {"frequency_cm-1": 263, "symmetry": "B2 (∥ b)", "relative_intensity": 6, "raman_active": true, "kinetic_energy": "O 47%, Na 21%, Ca 20%", "motion": "shifts CO₃ groups"}, {"frequency_cm-1": 268, "symmetry": "A2", "relative_intensity": null, "raman_active": true, "kinetic_energy": "O 96%", "motion": "turns CO₃ groups"}, {"frequency_cm-1": 272, "symmetry": "B1 (∥ a)", "relative_intensity": 6, "raman_active": true, "kinetic_energy": "O 74%, Na 18%", "motion": "turns CO₃ groups"}, {"frequency_cm-1": 276, "symmetry": "A1 (∥ c)", "relative_intensity": 0, "raman_active": true, "kinetic_energy": "O 87%", "motion": "turns CO₃ groups"}, {"frequency_cm-1": 294, "symmetry": "B2 (∥ b)", "relative_intensity": 10, "raman_active": true, "kinetic_energy": "Na 33%, O 31%, Ca 30%"}, {"frequency_cm-1": 320, "symmetry": "B2 (∥ b)", "relative_intensity": 3, "raman_active": true, "kinetic_energy": "Ca 36%, O 32%, Na 27%"}, {"frequency_cm-1": 693, "symmetry": "B2 (∥ b)", "relative_intensity": 0, "raman_active": true, "kinetic_energy": "O 92%", "motion": "bends CO₃ groups"}, {"frequency_cm-1": 694, "symmetry": "A1 (∥ c)", "relative_intensity": 0, "raman_active": true, "kinetic_energy": "O 93%", "motion": "bends CO₃ groups"}, {"frequency_cm-1": 709, "symmetry": "A1 (∥ c)", "relative_intensity": 0, "raman_active": true, "kinetic_energy": "O 92%", "motion": "bends CO₃ groups"}, {"frequency_cm-1": 710, "symmetry": "A2", "relative_intensity": null, "raman_active": true, "kinetic_energy": "O 92%", "motion": "bends CO₃ groups"}, {"frequency_cm-1": 713, "symmetry": "B1 (∥ a)", "relative_intensity": 0, "raman_active": true, "kinetic_energy": "O 92%", "motion": "bends CO₃ groups"}, {"frequency_cm-1": 731, "symmetry": "B2 (∥ b)", "relative_intensity": 0, "raman_active": true, "kinetic_energy": "O 92%", "motion": "bends CO₃ groups"}, {"frequency_cm-1": 839, "symmetry": "B1 (∥ a)", "relative_intensity": 1, "raman_active": true, "kinetic_energy": "C 79%, O 21%", "motion": "bends CO₃ groups"}, {"frequency_cm-1": 853, "symmetry": "A1 (∥ c)", "relative_intensity": 4, "raman_active": true, "kinetic_energy": "C 78%, O 22%", "motion": "bends CO₃ groups"}, {"frequency_cm-1": 861, "symmetry": "B2 (∥ b)", "relative_intensity": 2, "raman_active": true, "kinetic_energy": "C 77%, O 22%", "motion": "bends CO₃ groups"}, {"frequency_cm-1": 1084, "symmetry": "A1 (∥ c)", "relative_intensity": 0, "raman_active": true, "kinetic_energy": "O 98%", "motion": "stretches C–O symmetrically"}, {"frequency_cm-1": 1101, "symmetry": "B2 (∥ b)", "relative_intensity": 0, "raman_active": true, "kinetic_energy": "O 100%", "motion": "stretches C–O symmetrically"}, {"frequency_cm-1": 1102, "symmetry": "A1 (∥ c)", "relative_intensity": 0, "raman_active": true, "kinetic_energy": "O 100%", "motion": "stretches C–O symmetrically"}, {"frequency_cm-1": 1414, "symmetry": "A1 (∥ c)", "relative_intensity": 29, "raman_active": true, "kinetic_energy": "C 72%, O 28%", "motion": "stretches C–O antisymmetrically"}, {"frequency_cm-1": 1431, "symmetry": "A2", "relative_intensity": null, "raman_active": true, "kinetic_energy": "C 75%, O 25%", "motion": "stretches C–O antisymmetrically"}, {"frequency_cm-1": 1444, "symmetry": "B1 (∥ a)", "relative_intensity": 94, "raman_active": true, "kinetic_energy": "C 74%, O 26%", "motion": "stretches C–O antisymmetrically"}, {"frequency_cm-1": 1483, "symmetry": "A1 (∥ c)", "relative_intensity": 31, "raman_active": true, "kinetic_energy": "C 72%, O 28%", "motion": "stretches C–O antisymmetrically"}, {"frequency_cm-1": 1493, "symmetry": "B2 (∥ b)", "relative_intensity": 100, "raman_active": true, "kinetic_energy": "C 72%, O 28%", "motion": "stretches C–O antisymmetrically"}, {"frequency_cm-1": 1529, "symmetry": "B2 (∥ b)", "relative_intensity": 2, "raman_active": true, "kinetic_energy": "C 72%, O 28%", "motion": "stretches C–O antisymmetrically"}]}, "ground_state": {"method": "r²SCAN", "program": "dft", "energy_above_hull_meV_per_atom": 0, "magnetic_order": "none"}, "notes_on_the_results": {"notes": ["The second strongest line, at 1444 cm⁻¹, is 94% as strong as the strongest, so a small error could make them change places.", "The Born charges, as means over directions and each element's atoms, are 1.13 for Na, 2.43 for Ca, 2.08 for C and −1.48 for O. A line's dipole needn't follow from the mean Born charges, since their principal values run from 0.24 to 3.51 for C and from −2.76 to −0.63 for O."]}, "run_times": {"this_property": ["r²SCAN DFPT Γ-point phonons, permittivity and Born charges with their ground state (16 atoms, 48 k-points, further k-points of its own for the field's response): 28 s on 16 vCPUs (AMD EPYC)."]}}